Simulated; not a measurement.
{"formula": "CsUTaO6", "space_group": "Imma", "property": "Bader charges", "method": {"name": "r²SCAN, with Bader's analysis of the density", "program": "our DFT code", "known_error": "In our tests on over 100 crystals, our DFT code's and VASP's mean charges of an element differed by 0.01 e in the median, and by about 0.3 e at most, in perchlorates, where our DFT code's match a calculation with all the electrons."}, "notes": ["Sites are numbered by element in the order of the structure's list, and are given only where an element's atoms differ by 0.05 e or more.", "A Bader charge is not an oxidation state: in a salt it's usually smaller, and in an alloy it also counts how the atoms share the space.", "Our own script averages the atoms' charges, and gives any maximum of the density on a bond between two like atoms of a non-metal or metalloid to those atoms.", "The values leave out spin–orbit coupling.", "The remaining notes are on the crystal's structure and ground state.", "Where empty 5f levels set the gap, that in r²SCAN can be far narrower than a hybrid functional's, and we haven't tested it against measurement.", "With spin–orbit coupling a gap in r²SCAN is usually too narrow, so it needn't be nearer the real one than the gap without."], "values": {"mean_charges_e": {"Cs": 0.92, "U": 3.05, "Ta": 3.07, "O": -1.17}, "charges_of_unlike_sites_e": {"O1": -1.25, "O2": -1.12, "O3": -1.17}, "mean_basin_volumes_Å3": {"Cs": 39.4, "U": 14.2, "Ta": 9.0, "O": 15.8}}, "structure": {"cell": {"a": 7.454, "b": 7.857, "c": 10.76}, "sites": [["Cs", "4e", 0, 0.25, 0.6132], ["U", "4a", 0, 0, 0], ["Ta", "4c", 0.25, 0.25, 0.25], ["O", "4e", 0, 0.25, 0.3044], ["O", "4e", 0, 0.25, 0.9264], ["O", "16j", 0.1949, 0.0695, 0.1254]], "relaxed_in": "r²SCAN", "starting_structure": "a calculated one from the Alexandria database"}, "ground_state": {"method": "r²SCAN", "program": "our DFT code", "energy_above_hull_meV_per_atom": 0, "magnetic_order": "none"}, "run_times": {"this_property": ["Our DFT code, r²SCAN single point with Bader charges (18 atoms, 5×5×5 k-mesh): 49 s on 4 vCPUs (Intel Xeon)."]}}